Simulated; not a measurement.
{"formula": "SrPdIn", "space_group": "Pnma", "property": "Raman spectrum", "method": {"name": "harmonic modes at Γ, from force constants by perturbation theory in r²SCAN", "program": "The DFT code, with our own scripts for the modes and their symmetries", "known_error": "In our tests on 8 metals, half of 23 measured Raman lines were met within 2.1%, but three were 13 to 15% off."}, "notes": ["The lines' areas aren't calculated.", "The k-points can move a metal's low modes far: in our tests a denser mesh raised one by half in one metal, and made a large imaginary one real in another."], "caution": "Some of these results are doubtful; see the notes after them.", "values": {"lines_allowed_by_symmetry": 18, "strongest_line_cm-1": null, "strongest_line_percent_of_area": null, "strongest_line_efficiency_1e-9_per_cm_per_sr": null, "total_efficiency_1e-9_per_cm_per_sr": null, "lines": [{"frequency_cm-1": 57, "symmetry": "Ag", "kinetic_energy_and_motion": "Pd 50%, In 32%, Sr 18%"}, {"frequency_cm-1": 66, "symmetry": "Ag", "kinetic_energy_and_motion": "Pd 52%, Sr 29%, In 19%"}, {"frequency_cm-1": 71, "symmetry": "B3g", "kinetic_energy_and_motion": "Pd 64%, In 36%"}, {"frequency_cm-1": 82, "symmetry": "B1g", "kinetic_energy_and_motion": "In 52%, Pd 29%, Sr 19%"}, {"frequency_cm-1": 84, "symmetry": "B2g", "kinetic_energy_and_motion": "In 38%, Pd 35%, Sr 27%"}, {"frequency_cm-1": 87, "symmetry": "B1g", "kinetic_energy_and_motion": "Pd 55%, Sr 42%"}, {"frequency_cm-1": 94, "symmetry": "B2g", "kinetic_energy_and_motion": "Pd 53%, In 45%"}, {"frequency_cm-1": 100, "symmetry": "Ag", "kinetic_energy_and_motion": "Pd 53%, Sr 41%"}, {"frequency_cm-1": 101, "symmetry": "B2g", "kinetic_energy_and_motion": "Pd 66%, In 19%"}, {"frequency_cm-1": 106, "symmetry": "Ag", "kinetic_energy_and_motion": "In 54%, Sr 44%"}, {"frequency_cm-1": 108, "symmetry": "B3g", "kinetic_energy_and_motion": "Sr 90%"}, {"frequency_cm-1": 114, "symmetry": "B2g", "kinetic_energy_and_motion": "In 48%, Pd 41%"}, {"frequency_cm-1": 123, "symmetry": "Ag", "kinetic_energy_and_motion": "In 60%, Pd 32%"}, {"frequency_cm-1": 127, "symmetry": "B3g", "kinetic_energy_and_motion": "In 56%, Pd 34%"}, {"frequency_cm-1": 128, "symmetry": "B2g", "kinetic_energy_and_motion": "Sr 79%, In 19%"}, {"frequency_cm-1": 138, "symmetry": "B1g", "kinetic_energy_and_motion": "In 45%, Sr 39%, Pd 16%"}, {"frequency_cm-1": 144, "symmetry": "B2g", "kinetic_energy_and_motion": "Sr 67%, In 31%"}, {"frequency_cm-1": 146, "symmetry": "Ag", "kinetic_energy_and_motion": "Sr 61%, In 29%"}], "optical_modes_by_where_symmetry_allows_them": {"Raman": "6Ag + 3B1g + 6B2g + 3B3g", "infrared": "5B1u + 2B2u + 5B3u", "neither Raman nor infrared": "3Au"}}, "structure": {"cell": {"a": 7.65, "b": 4.538, "c": 8.61}, "sites": [["Sr", "4c", 0.0334, 0.25, 0.179], ["Pd", "4c", 0.2782, 0.25, 0.877], ["In", "4c", 0.144, 0.25, 0.5626]], "relaxed_in": "r²SCAN", "starting_structure": "a calculated one from the Materials Project"}, "ground_state": {"method": "r²SCAN", "program": "dft", "energy_above_hull_meV_per_atom": 0, "magnetic_order": "none"}, "notes_on_the_results": {"notes": ["In r²SCAN the crystal has no gap, so any laser would be in resonance.", "A separate calculation of its harmonic spectrum, by frozen waves, found no imaginary mode at its own wavevectors."]}, "run_times": {"this_property": ["r²SCAN DFPT Γ-point phonons with their ground state (12 atoms, 320 k-points): 27 min on 16 vCPUs (AMD EPYC)."]}}